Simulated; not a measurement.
{"formula": "SrMg2(PO4)2", "space_group": "P-3", "property": "lattice thermal conductivity", "of": {"temperature_K": 600}, "method": {"name": "the phonons' Boltzmann equation with three-phonon, four-phonon and isotope scattering, and wave-like tunnelling between branches, on forces from r²SCAN", "program": "The DFT code, phono3py 4.13 and FourPhonon 1.3, with our own scripts for the force constants", "known_error": "In our tests near 300 K, some in PBEsol, crystals that were too anharmonic for this method or had imaginary modes came out at 0.3 to 4 times the measured value."}, "notes": ["The crystal is taken as perfectly ordered, and any mixing of its elements on one kind of site, as in a solid solution, would usually lower the conductivity, and greatly if their masses differ widely.", "An element's sites are numbered in the order in which the structure lists them.", "Wavevectors q are in the reciprocal axes of the conventional cell.", "The remaining notes are on the crystal's structure and ground state.", "The gap in r²SCAN is typically 20 to 30% too narrow, by our tests."], "caution": "Some of these results are doubtful; see the notes after them.", "values": {"conductivity_W_per_m_K": null}, "structure": {"cell": {"a": 5.234, "c": 7.845}, "sites": [["Sr", "1a", 0, 0, 0], ["Mg", "2d", "1/3", "2/3", 0.3038], ["P", "2d", "1/3", "2/3", 0.7367], ["O", "2d", "1/3", "2/3", 0.5442], ["O", "6g", 0.0373, 0.4122, 0.8051]], "relaxed_in": "r²SCAN", "starting_structure": "a calculated one, made by putting other elements into a structure from the Materials Project or the Crystallography Open Database and relaxing it with the learned potential PET-OMat"}, "ground_state": {"method": "r²SCAN", "program": "dft", "energy_above_hull_meV_per_atom": 24, "magnetic_order": "none"}, "notes_on_the_results": {"notes": ["The conductivity isn't settled, since the calculation gives its phonons a mean width of 9.4% of their frequencies, which is too wide for the method, whose limit is 8%. That width may be the method's error, since the crystal has stiff bonds, with phonons up to 1262 cm⁻¹, and where such bonds swing, as in a molecular ion, this method can overstate four-phonon scattering. Without four-phonon scattering, whose calculated rates are unsure once they are so high, the mean width would be 4.6%. The fitted force constants give no imaginary phonon.", "The solution itself came to 1.24 W/(m K), as a mean over directions. That and the figures below may be far off, and count as no values. In our tests, crystals that were too anharmonic mostly came out at 0.4 to 0.9 times their measured conductivities, but CuI at 4 times. The force constants were fitted to the forces in 108 randomly displaced supercells, with Born charges found by perturbation theory with r²SCAN.", "By direction, the solution came to 1.27 W/(m K) in the plane of a and b, and 1.18 along c.", "The heat capacity is 2.51 MJ/(m³ K). In displacements as large as classical thermal motion's, the cubic forces are 20% of the harmonic ones. The strongest bonds set that figure, which says little of a loosely held atom. Over all the modes, most of which carry little heat, the phonons' widths are on average 9.4% of their frequencies, and would be 4.6% without four-phonon scattering. Four-phonon collisions make 40% of the scattering of those that carry the heat.", "Half of the heat is carried by phonons below 65 cm⁻¹, and nine tenths below 405, in a spectrum that reaches 1262 and whose widest gap runs from 704 to 968. Half is carried by free paths of over 1.5 nm, in modes that hold 2.3% of the heat capacity. Half is carried by phonons that are faster than 2.7 km/s, and half by those that live longer than 0.64 ps. These medians follow whichever modes still carry the heat, so more scattering can raise them.", "By frequency, in steps of 100 cm⁻¹ from zero, the shares of the heat are 61, 18, 8, 3, 3, 1 and 2%, with 4% above 700. By branch, counted from the lowest at each wavevector, the first 6 carry 24, 23, 11, 4, 3 and 2%, and the other 33 together 34%.", "These are the 8 modes with the largest shares of the heat on this mesh of 567 wavevectors, each with its number of equivalent wavevectors, its frequency, speed and lifetime, and their joint share: branch 2 at q = (1/9, 0, 0), ×6, 27 cm⁻¹, 3.3 km/s, 6.7 ps, 5.3%; branch 1 at q = (1/9, 0, 0), ×6, 25 cm⁻¹, 3.2 km/s, 6.2 ps, 4.5%; branch 3 at q = (0, 0, 1/7), ×2, 38 cm⁻¹, 6.2 km/s, 6.0 ps, 4.1%; branch 2 at q = (0, 1/9, 1/7), ×6, 36 cm⁻¹, 3.3 km/s, 3.6 ps, 2.2%; branch 1 at q = (0, 1/9, 1/7), ×6, 33 cm⁻¹, 3.0 km/s, 3.8 ps, 2.0%; branch 2 at q = (1/9, 0, 1/7), ×6, 30 cm⁻¹, 2.9 km/s, 3.8 ps, 1.9%; branch 1 at q = (1/9, 0, 1/7), ×6, 28 cm⁻¹, 2.6 km/s, 4.3 ps, 1.7%; branch 3 at q = (0, 1/9, 1/7), ×6, 60 cm⁻¹, 5.4 km/s, 0.97 ps, 1.6%. The modes nearest Γ also stand for the longer waves that the mesh misses, so their shares, and those of the lowest frequencies, depend on the mesh. The four-phonon rates are sampled at random, so the lifetime and share of a mode that is scattered mostly that way can be far off.", "It would be 46% higher without four-phonon scattering, the same with one isotope of each element, and the same by relaxation times. Tunnelling between modes gives 48% of it, or 0.60 W/(m K), which is left out of the shares of the heat above. Our own correction for the longest sound waves, which phono3py's mesh samples poorly, gives 6% of the conductivity. In grains of 100 nm, whose walls scatter every phonon, it is 1.20 W/(m K), or 97% as much. That includes 0.60 W/(m K) of tunnelling, which was calculated again with the walls' scattering added to the modes' widths. Of the heat in those grains, tunnelling aside, half is carried below 75 cm⁻¹ and nine tenths below 443, and the lowest three branches carry 55%. With tunnelling, the conductivity within such a grain is 1.23 W/(m K) along a, 1.23 along b and 1.12 along c. Tunnelling isn't calculated again for the mean values without four-phonon scattering and with one isotope of each element, but is held at 0.60 W/(m K).", "By the fitted force constants, the lowest optical mode at Γ is 81 cm⁻¹, with 76% of its kinetic energy on O (39% on O1 and 37% on O2) and 17% on Sr; and the lowest mode of the waves that double the cell, at L, is 30 cm⁻¹, moving the atoms mostly perpendicular to c, with 43% of its kinetic energy on Sr, 34% on O (24% on O2 and 10% on O1), 12% on Mg and 11% on P. Under 40 cm⁻¹ the fit can be off by tens of cm⁻¹, and can hide a weak instability. A mode can be low because its atoms are heavy, so these shares needn't show which atom is held most loosely.", "At 600 K its phonons are strongly damped. Heat then also shifts their frequencies, which is left out, and can change the value by a third or more. The widths and the four-phonon share may be too high, and the conductivity too low, since the crystal has stiff bonds, with phonons up to 1262 cm⁻¹, and where such bonds swing, as in a molecular ion, this method can overstate four-phonon scattering.", "A separate calculation of its harmonic spectrum, by frozen waves, found no imaginary mode at its own wavevectors."]}, "run_times": {"this_property": ["Drawing of randomly displaced supercells: 1 s on 4 vCPUs (Intel Xeon).", "r²SCAN single point, 66 runs: from 10 s (39 atoms, 6 k-points) to 21 s (65 atoms, 4 k-points) on 4 vCPUs (AMD EPYC), summing to 18 min.", "r²SCAN single point, 46 runs: from 6 s (65 atoms, 6 k-points) to 13 s (65 atoms, 2×2×2 k-mesh) on 16 vCPUs (AMD EPYC), summing to 7.1 min.", "r²SCAN DFPT permittivity and Born charges with their ground state (13 atoms, 48 k-points, further k-points of its own for the field's response): 9 s on 16 vCPUs (AMD EPYC).", "phono3py and FourPhonon, phonon Boltzmann transport with three-phonon scattering and randomly sampled four-phonon processes, after a fit of force constants to given forces (13 atoms, 567 three-phonon q-points): 2.5 min on 16 vCPUs (AMD EPYC).", "Together these used 3.8 vCPU-hours."]}}